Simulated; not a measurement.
{"stack_from_the_bottom_up": "Ir(111) | about 10 Å of melt-quenched W2N | Ir(111)", "subject": "The electrical resistance and the adhesion of a thin melt-quenched film between two conductors, as at the floor of a via in a chip's wiring.", "series": ["Conductors on both sides of about 10 Å of melt-quenched W2N (what changes is the conductor)", "Liners between two crystals of Ir(111) (what changes is the liner, which is one sheet, a film of about 1 nm, or a few such films)"], "method": {"structure": "Plane-wave PAW r²SCAN in our DFT code, at 0 K, with a smooth cutoff centred on 570 eV and no spin–orbit coupling. The slab has 180 atoms and 77 Å², with vacuum beyond it and a dipole correction. Its crystals share one plane lattice, at which each bulk was relaxed along the normal. Each lead's outer planes keep that bulk's spacing, and the upper ones move as one block. The rest was relaxed with 12 k-points in the plane and 0.2 eV of Gaussian smearing, without spin.", "search": "The film's atoms were placed at random and heated to 5000 K between frozen leads, at a chosen density, on the learned potential PET-MAD-XS. It was cooled at once or within up to 7 ps (with every mass set to 40 u), and then briefly warmed to 700 K with the leads and its thickness free. Of 45 such quenches, PET-MAD picked the lowest that kept both leads whole and were nowhere much ordered, or else the least ordered. r²SCAN relaxed 3, which can order one further, and its lowest is given. So they're small samples of a very fast quench, chosen against order, and neither the film's lowest form nor a deposited film.", "resistance": "Landauer transmission at zero bias between two semi-infinite perfect crystals, from plane-wave PAW DFT in our DFT code, in r²SCAN, PBEsol and LAK (the meta-GGA of Lebeda, Aschebrock and Kümmel), all on one structure. The junction's potential comes from a slab of 300 atoms, with about 15 Å or more of each crystal, k-points that span 38 Å or more, a Gaussian smearing of 0.1 eV and no search for lower electronic states. Each crystal's potential comes from a bulk run of its own. The plane waves fade out smoothly around 570 eV in r²SCAN, 480 eV in PBEsol and 570 eV in LAK. The conductance per area, G, is averaged over the electrons' energies at 300 K, with the atoms at rest, and is summed over 74 inequivalent k-points in r²SCAN, on a fixed mesh of 12×12. With G₁ and G₂ the perfect crystals' ballistic conductances, the specific resistance is 1/G − (1/G₁ + 1/G₂)/2, a formula that takes the arriving electrons' directions to be randomised. 1 fΩ m² is 10⁻¹⁵ Ω m².", "adhesion": "The stack is parted at the weakest rigid cut that was found, which may run through the film, along one of its faces or just inside a lead. The rigid work of separation leaves each half's atoms as they were. The potentials ranked 67 partings, and r²SCAN their best 2. The relaxed work is the same cut's, and is lowered by any energy that the quenched film frees by rearranging, so that cut or another may relax to much less. The whole film is also parted rigidly from each lead, which strips off any of its light atoms that have bonded to that lead, and can leave one with no neighbour. Each half keeps the stack's plane lattice, and for the relaxed work was shaken and relaxed by r²SCAN, with no search for reconstructions. The energies are single points with 24 k-points and 0.15 eV of smearing, extrapolated to none, each with a search for lower electronic states, which tries other magnetic orders in r²SCAN only. PBEsol and RPBE use r²SCAN's structures, scaled evenly to their own mean volume of the two leads."}, "checks_and_errors": {"resistance": "This method missed its lab check. On sharp joins of 27 pairs of elemental metals, the main method differed from the resistances measured in cold, mostly sputtered multilayers by a factor of 1.8 on average, with 16 too high, and several off by over threefold. A magnet counted by a quarter of the sum of its two spins' resistances. Without the 4 pairs that mix most in those samples the mean factor was 1.6. Where two pairs' measurements differ by over 75%, it ordered them rightly 83% of the time. Through a layer of h-BN it was many orders of magnitude under the one measurement, whose transferred sheet may not have been in clean contact. We found no usable measurement for a conducting liner, a residue or a compound's join. As a second code, SIESTA with TBtrans repeated 88 of our smaller junctions in PBEsol, on the same structures and by the same formula. Of those, 53 had a liner or residue, and 81 were drawn at random. It gave no result on 2 more. It hadn't finished 2 more. Our DFT code's whole resistance differed from SIESTA's by a median 1.9%, and by at most 17%.", "adhesion": "Works of adhesion missed our lab check, on 12 similar pairs, nearly all with Cu. Clean cells at 0 K differed from the measurements, most of which were made hot, by 99% of their size on average (10 too high).", "our_tests_of_these_stacks": "In 12 stacks without a quenched film, longer leads with refined k-points moved the resistance by under 4%, but by 9% through graphene, and in eight denser k-points moved the work by under 1%. The other samples show how much the arrangement matters. No wider repeat or slower quench was tried.", "limits": "Each sample is one small periodic patch, whose atoms are at rest. Semilocal functionals can make an oxide or a nitride conduct too well."}, "layers_in_r²SCAN": {"lower Ir": {"crystal": "fcc", "surface_cells": 12, "principal_strains_in_the_plane_percent": [0.0, 0.0], "strain_along_the_normal_percent": 0.0}, "W2N": {"atoms": {"W": 40, "N": 20}, "atoms_per_nm2": 78.1, "range_of_their_heights_A": 8.23}, "upper Ir": {"crystal": "fcc", "surface_cells": 12, "principal_strains_in_the_plane_percent": [0.0, 0.0], "strain_along_the_normal_percent": 0.0, "least_angle_between_its_closest_rows_and_those_of_the_crystal_below_deg": 0, "orientation": "the lower lead's"}}, "resistance": {"by_method": {"r²SCAN": {"specific_resistance_fOhm_m2": 3.38, "conductance_per_fOhm_m2": 0.2561, "perfect_crystal's_ballistic_conductance_per_fOhm_m2": 1.9, "percent_of_channels_reflected": 86.5, "change_in_the_resistance_on_every_other_k_point_percent": 0.2}, "PBEsol": {"specific_resistance_fOhm_m2": 3.14, "conductance_per_fOhm_m2": 0.273, "perfect_crystal's_ballistic_conductance_per_fOhm_m2": 1.93, "percent_of_channels_reflected": 85.8, "change_in_the_resistance_on_every_other_k_point_percent": -0.4}, "LAK": {"specific_resistance_fOhm_m2": 3.62, "conductance_per_fOhm_m2": 0.2405, "perfect_crystal's_ballistic_conductance_per_fOhm_m2": 1.86, "percent_of_channels_reflected": 87.1, "change_in_the_resistance_on_every_other_k_point_percent": -0.2}, "PBEsol+SOC": {"no_result": "It ran out of memory."}}, "range_across_methods_as_percent_of_their_mean": 14.1, "what_it_adds_to_a_via_of_10_by_10_nm_in_r²SCAN_ohm": 33.8}, "adhesion": {"the weakest cut": {"rigid_work_of_separation_J_m2": {"r²SCAN": 4.04, "PBEsol": 4.43, "RPBE": 3.28}, "relaxed_work_of_separation_J_m2": {"r²SCAN": 3.89, "PBEsol": 4.29, "RPBE": 3.14}, "where": "The cut leaves the film whole, and tears 12 Ir from the upper lead (whose planes have 12).", "work_functions_of_the_relaxed_faces_in_r²SCAN_eV": {"lower half": 4.81, "upper half": 5.53}}, "lower Ir | W2N": {"rigid_work_of_parting_the_whole_film_from_that_lead_J_m2": {"r²SCAN": 6.57, "PBEsol": 6.76, "RPBE": 5.69}}, "W2N | upper Ir": {"rigid_work_of_parting_the_whole_film_from_that_lead_J_m2": {"r²SCAN": 6.76, "PBEsol": 6.94, "RPBE": 5.86}}}, "other_samples": [{"r²SCAN_energy_over_the_given_form_J_m2": 0.002, "r²SCAN_specific_resistance_fOhm_m2": 3.04, "r²SCAN_rigid_work_of_separation_J_m2": 4.03, "r²SCAN_relaxed_work_of_separation_J_m2": 3.89, "notes": ["The film is disordered, apart from any layering.", "The cut leaves the film whole, and tears 12 Ir from the upper lead (whose planes have 12).", "As the halves relaxed, none of the film's 60 atoms moved by over 0.5 Å, and the furthest went 0.1 Å."]}, {"upper_lead's_orientation": "turned by 180° about the normal from the given form's", "r²SCAN_energy_over_the_given_form_J_m2": 0.013, "r²SCAN_specific_resistance_fOhm_m2": 3.03, "r²SCAN_rigid_work_of_separation_J_m2": 4.17, "r²SCAN_relaxed_work_of_separation_J_m2": 4.0, "notes": ["The film is partly ordered.", "The cut leaves the film whole, and tears 12 Ir from the lower lead (whose planes have 12).", "As the halves relaxed, none of the film's 60 atoms moved by over 0.5 Å, and the furthest went 0.1 Å."]}], "with_copper_for_comparison": {"Cu(111) | about 10 Å of melt-quenched W2N | Cu(111)": {"specific_resistance_fOhm_m2": {"r²SCAN": 2.57, "PBEsol": 2.42, "LAK": 2.72}, "rigid_work_of_separation_J_m2": {"r²SCAN": 3.1, "PBEsol": 3.23, "RPBE": 2.22}, "notes": ["The cut leaves the film whole, and tears 14 Cu from the lower lead (whose planes have 14)."]}}, "bonds_and_charges_in_r²SCAN": {"W2N": {"its_atoms": {"W": {"atoms": 40, "mean_bader_charge_e": 0.96}, "N": {"atoms": 20, "mean_bader_charge_e": -1.51}}, "their_neighbours": {"N-N": {"shortest_A": 2.39}, "N-W": {"shortest_A": 1.94, "within_2.59_A": {"for_each_atom": 5.0, "mean_A": 2.11}}, "N-Ir": {"shortest_A": 3.07}, "W-N": {"shortest_A": 1.94, "within_2.59_A": {"for_each_atom": 2.5, "mean_A": 2.11}}, "W-W": {"shortest_A": 2.51, "within_3.48_A": {"for_each_atom": 8.6, "mean_A": 2.94}}, "W-Ir": {"shortest_A": 2.53, "within_3.43_A": {"for_each_atom": 1.4, "mean_A": 2.7}}}, "the_leads'_atoms_that_it_touches_beyond_that_range": {"Ir": {"atoms": 24, "mean_bader_charge_e": -0.33}}}, "the leads' deeper relaxed planes": {"lower Ir": {"Ir": {"atoms": 24, "mean_bader_charge_e": 0.0}}, "upper Ir": {"Ir": {"atoms": 24, "mean_bader_charge_e": -0.01}}}, "net_bader_charge_e_per_nm2": {"lower Ir": -5.1, "W2N": 10.6, "upper Ir": -5.6}}, "notes": ["The film is disordered, apart from any layering: in its most ordered slice of 16 heavy atoms, the strongest Bragg peak off the normal has 0.80 of a lattice's amplitude, against 0.69 for random places.", "Of its 20 N atoms, the lower lead bonds to none and the upper to none.", "As the halves relaxed, none of the film's 60 atoms moved by over 0.5 Å, and the furthest went 0.1 Å."], "structure": {"about": "The relaxed slab. Its first 24 atoms and its next 24 are perfect crystal, which the lower and the upper lead continue.", "cell_A": [[9.4182, 0.0, 0.0], [-4.7091, 8.1564, 0.0], [0.0, 0.0, 44.0]], "atoms_A": [["Ir", -3.139, 5.438, 8.72], ["Ir", 1.57, 0.0, 8.72], ["Ir", 1.57, 2.719, 8.72], ["Ir", 1.57, 5.438, 8.72], ["Ir", 6.279, 0.0, 8.72], ["Ir", 6.279, 2.719, 8.72], ["Ir", -0.785, 4.078, 8.72], ["Ir", -0.785, 6.797, 8.72], ["Ir", 3.924, 1.359, 8.72], ["Ir", 3.924, 4.078, 8.72], ["Ir", 3.924, 6.797, 8.72], ["Ir", -0.785, 1.359, 8.72], ["Ir", -3.924, 6.797, 6.5], ["Ir", 0.785, 1.359, 6.5], ["Ir", 0.785, 4.078, 6.5], ["Ir", 0.785, 6.797, 6.5], ["Ir", 5.494, 1.359, 6.5], ["Ir", 5.494, 4.078, 6.5], ["Ir", -1.57, 5.438, 6.5], ["Ir", 3.139, 0.0, 6.5], ["Ir", 3.139, 2.719, 6.5], ["Ir", 3.139, 5.438, 6.5], ["Ir", 7.849, 0.0, 6.5], ["Ir", -1.57, 2.719, 6.5], ["Ir", 4.267, 4.857, 34.414], ["Ir", 4.267, 7.576, 34.414], ["Ir", -0.442, 2.138, 34.414], ["Ir", -0.442, 4.857, 34.414], ["Ir", -0.442, 7.576, 34.414], ["Ir", 4.267, 2.138, 34.414], ["Ir", 6.621, 3.498, 34.414], ["Ir", -2.797, 6.216, 34.414], ["Ir", 1.912, 0.779, 34.414], ["Ir", 1.912, 3.498, 34.414], ["Ir", 1.912, 6.216, 34.414], ["Ir", 6.621, 0.779, 34.414], ["Ir", 5.052, 3.498, 36.634], ["Ir", 5.052, 6.216, 36.634], ["Ir", 0.342, 0.779, 36.634], ["Ir", 0.342, 3.498, 36.634], ["Ir", 0.342, 6.216, 36.634], ["Ir", 5.052, 0.779, 36.634], ["Ir", 7.406, 2.138, 36.634], ["Ir", -2.012, 4.857, 36.634], ["Ir", -2.012, 7.576, 36.634], ["Ir", 2.697, 2.138, 36.634], ["Ir", 2.697, 4.857, 36.634], ["Ir", 2.697, 7.576, 36.634], ["Ir", 8.593, 1.379, 15.352], ["Ir", -0.784, 4.039, 15.376], ["Ir", -0.771, 6.781, 15.374], ["Ir", 3.877, 1.35, 15.412], ["Ir", 3.921, 4.056, 15.36], ["Ir", 3.988, 6.901, 15.381], ["Ir", 1.607, 0.0, 15.319], ["Ir", 1.576, 2.662, 15.476], ["Ir", 1.537, 5.45, 15.379], ["Ir", 1.577, 8.147, 15.488], ["Ir", 6.294, 2.721, 15.47], ["Ir", -3.149, 5.451, 15.498], ["Ir", -1.57, 2.722, 13.144], ["Ir", -1.565, 5.426, 13.133], ["Ir", -1.552, 8.148, 13.139], ["Ir", 3.148, 2.724, 13.147], ["Ir", 3.142, 5.444, 13.132], ["Ir", 7.85, 0.013, 13.145], ["Ir", 0.789, 1.359, 13.131], ["Ir", 0.792, 4.078, 13.118], ["Ir", 0.789, 6.797, 13.132], ["Ir", 5.509, 1.355, 13.139], ["Ir", 5.501, 4.079, 13.157], ["Ir", -3.916, 6.772, 13.128], ["Ir", -2.356, 4.075, 10.922], ["Ir", -2.352, 6.798, 10.917], ["Ir", 2.355, 1.359, 10.908], ["Ir", 2.357, 4.079, 10.92], ["Ir", 2.355, 6.806, 10.931], ["Ir", 7.066, 1.362, 10.906], ["Ir", 0.006, 2.714, 10.912], ["Ir", -0.001, 5.439, 10.911], ["Ir", 4.708, 0.01, 10.922], ["Ir", 4.709, 2.715, 10.921], ["Ir", 4.714, 5.431, 10.92], ["Ir", 0.0, 0.002, 10.91], ["Ir", 6.625, 0.806, 27.669], ["Ir", 6.654, 3.507, 27.687], ["Ir", -2.824, 6.233, 27.672], ["Ir", 1.88, 0.804, 27.793], ["Ir", 1.876, 3.488, 27.783], ["Ir", 1.911, 6.203, 27.757], ["Ir", 4.26, 7.576, 27.746], ["Ir", -0.404, 2.149, 27.717], ["Ir", -0.459, 4.863, 27.73], ["Ir", -0.474, 7.605, 27.676], ["Ir", 4.259, 2.12, 27.755], ["Ir", 4.223, 4.813, 27.741], ["Ir", 2.695, 7.576, 29.989], ["Ir", 7.408, 2.138, 29.991], ["Ir", -2.017, 4.868, 29.99], ["Ir", -2.008, 7.565, 30.021], ["Ir", 2.707, 2.137, 30.015], ["Ir", 2.698, 4.863, 30.03], ["Ir", 5.046, 6.207, 29.99], ["Ir", 0.334, 0.768, 29.993], ["Ir", 0.328, 3.509, 29.986], ["Ir", 0.329, 6.224, 29.991], ["Ir", 5.059, 0.775, 29.986], ["Ir", 5.06, 3.495, 29.988], ["Ir", 3.479, 6.222, 32.223], ["Ir", 8.191, 0.782, 32.222], ["Ir", -1.226, 3.496, 32.218], ["Ir", -1.227, 6.215, 32.224], ["Ir", 3.479, 0.78, 32.224], ["Ir", 3.482, 3.495, 32.222], ["Ir", 5.835, 4.853, 32.205], ["Ir", -3.588, 7.577, 32.218], ["Ir", 1.125, 2.137, 32.235], ["Ir", 1.122, 4.855, 32.221], ["Ir", 1.128, 7.576, 32.207], ["Ir", 5.839, 2.133, 32.215], ["W", -1.109, 7.964, 19.944], ["N", 4.753, 0.237, 21.97], ["W", 6.542, 0.519, 23.155], ["N", 6.933, 1.771, 21.578], ["W", 2.222, 5.681, 19.711], ["N", -1.785, 5.184, 23.454], ["W", 3.524, 1.489, 23.052], ["W", 3.131, 5.535, 17.375], ["W", 4.151, 2.369, 19.582], ["N", 6.147, 5.347, 18.828], ["N", 5.298, 2.334, 23.753], ["W", -1.994, 4.923, 25.496], ["N", 1.153, 3.943, 19.657], ["N", 0.436, 0.698, 18.068], ["W", 4.051, 4.13, 23.236], ["N", 2.223, 1.495, 19.892], ["W", 0.031, 4.239, 23.653], ["W", 6.759, 3.461, 22.863], ["W", 2.166, 6.051, 22.859], ["N", 0.352, 5.661, 22.199], ["W", -0.441, 4.687, 20.691], ["W", 4.935, 6.089, 25.551], ["N", 3.74, 4.298, 19.047], ["W", 5.331, 1.315, 17.573], ["W", 1.837, 3.201, 21.404], ["N", -1.814, 7.338, 18.208], ["N", -2.341, 4.255, 20.935], ["N", 4.143, 5.792, 22.133], ["N", -2.57, 8.095, 23.441], ["W", 5.028, 0.773, 25.45], ["W", 0.577, 6.843, 17.686], ["N", 3.064, 3.009, 24.641], ["W", 0.242, 2.111, 19.381], ["W", 1.578, 2.149, 25.601], ["W", -3.824, 6.931, 17.737], ["W", -0.716, 7.013, 23.244], ["W", 6.117, 0.11, 20.417], ["W", 6.984, 2.453, 19.67], ["W", 2.344, 1.249, 17.58], ["W", -2.282, 7.791, 25.521], ["W", -3.507, 6.212, 23.042], ["W", 0.375, 6.245, 25.587], ["N", 3.839, 6.889, 18.83], ["W", 1.498, 0.408, 21.537], ["W", 5.295, 3.993, 17.631], ["N", 0.101, 2.278, 24.25], ["N", 0.338, 6.467, 19.768], ["W", 4.091, 7.255, 20.816], ["W", 2.714, 7.59, 25.578], ["W", -0.53, 1.947, 22.183], ["N", 3.878, 3.025, 21.532], ["W", 0.007, 0.236, 24.107], ["W", 0.861, 3.978, 17.51], ["W", 7.75, 2.166, 25.476], ["W", 7.825, 0.277, 17.708], ["W", 5.109, 3.341, 25.582], ["W", 5.186, 4.652, 20.605], ["W", -1.595, 5.258, 17.612], ["N", -0.983, 3.673, 18.626], ["W", 2.515, 4.805, 25.515]]}, "run_times": ["r²SCAN relaxation of a bulk crystal, in our DFT code (1 atoms): 6 s on 8 vCPUs (AMD EPYC).", "r²SCAN relaxation of the bulk crystals on their common plane lattice, in our DFT code (1 atoms): 9 s on 8 vCPUs (AMD EPYC).", "melting and quenching of the film with the learned potentials PET-MAD-XS and PET-MAD (180 atoms): 1,606 s on 16 vCPUs (AMD EPYC).", "r²SCAN relaxation of the stack, in our DFT code, 3 runs (180 atoms): 88 to 100 s each on one H100.", "r²SCAN single point, in our DFT code, 18 runs (48 to 180 atoms): 41 to 317 s each on one H100.", "search for the weakest rigid cut with the learned potentials PET-MAD-XS and PET-MAD, 3 runs (180 atoms): 119 to 170 s each on 16 vCPUs (AMD EPYC).", "r²SCAN single point, in our DFT code, 2 runs (48 atoms): 1,204 to 1,205 s each on 16 vCPUs (AMD EPYC).", "r²SCAN single point, in our DFT code, in which at least one calculation stopped for want of memory, 9 runs: 686 to 1,753 s each on 16 vCPUs (AMD EPYC, Intel Xeon, Intel Xeon Platinum 8259CL, Intel Xeon Platinum 8488C).", "r²SCAN single point, in our DFT code, 5 runs (48 atoms): 450 to 2,716 s each on 32 vCPUs (AMD EPYC, Intel Xeon).", "r²SCAN relaxation of one of the parted halves, in our DFT code (132 atoms): 42 s on one H100.", "r²SCAN single point, in our DFT code, in which at least one calculation stopped for want of memory, 3 runs: 961 to 1,661 s each on 32 vCPUs (AMD EPYC, Intel Xeon).", "PBEsol relaxation of a bulk crystal, in our DFT code (1 atoms): 5 s on 8 vCPUs (AMD EPYC).", "PBEsol single point, in our DFT code, 6 runs (60 to 180 atoms): 30 to 78 s each on one H100.", "RPBE relaxation of a bulk crystal, in our DFT code (1 atoms): 5 s on 8 vCPUs (AMD EPYC).", "RPBE single point, in our DFT code, 7 runs (60 to 180 atoms): 29 to 86 s each on one H100.", "r²SCAN relaxation of one of the parted halves, in our DFT code, 3 runs (48 atoms): 116 to 312 s each on 16 vCPUs (AMD EPYC, Intel Xeon).", "PBEsol single point, in our DFT code, 2 runs (48 atoms): 1,937 to 2,771 s each on 16 vCPUs (Intel Xeon).", "RPBE single point, in our DFT code, 2 runs (48 atoms): 938 to 1,286 s each on 16 vCPUs (Intel Xeon, Intel Xeon 6975P-C).", "PBEsol single point, in our DFT code (132 atoms): 1,427 s on 32 vCPUs (Intel Xeon).", "RPBE single point, in our DFT code, in which at least one calculation stopped for want of memory, 2 runs: 496 to 1,944 s each on 32 vCPUs (AMD EPYC, Intel Xeon).", "PBEsol single point, in our DFT code, in which at least one calculation stopped for want of memory: 495 s on 32 vCPUs (AMD EPYC).", "PBEsol single point, in our DFT code, in which at least one calculation stopped for want of memory, 2 runs: 326 to 894 s each on 16 vCPUs (Intel Xeon).", "RPBE single point, in our DFT code, in which at least one calculation stopped for want of memory, 2 runs: 324 to 675 s each on 16 vCPUs (Intel Xeon).", "r²SCAN transmission in our DFT code, 3 runs (300 atoms): 216 to 237 s each on one H100.", "PBEsol transmission in our DFT code (300 atoms): 159 s on one H100.", "LAK transmission in our DFT code (300 atoms): 260 s on one H100.", "transmission in our DFT code, with no result as it ran out of memory, 2 runs: 34 to 49 s each on one H100.", "PBEsol+SOC transmission in our DFT code, in which at least one calculation stopped for want of memory, 2 runs: 4 to 9 s each on 32 vCPUs (AMD EPYC 9755, Intel Xeon).", "r²SCAN relaxation of one of the parted halves, in our DFT code, 2 runs (132 atoms): 955 to 1,653 s each on 32 vCPUs (Intel Xeon)."]}